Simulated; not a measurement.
{"formula": "MnPS3", "space_group": "C2/m", "property": "the gap and the moments in a hybrid functional", "method": {"name": "a hybrid functional, starting from the crystal as relaxed in r²SCAN+rVV10", "program": "dft", "settings": {"hybrid": "B3LYP"}, "run_in": "B3LYP", "as_run": ["The DFT code calculated the crystal as relaxed in r²SCAN+rVV10, with no atom moved and in its magnetic order, in B3LYP, which has 20% exact exchange at every range, with parameters fitted to molecules."], "in_general": "Bands and any moments are made self-consistent in the hybrid from the ground state's magnetic order, with atoms held and without spin–orbit coupling. The less a crystal screens, the more exact exchange it needs. In our tests against 125 nonmagnetic solids' measured gaps, HSE06 was mostly nearer where PBE0 gave under 5 eV, which averaged 0.5 too wide. PBE0 was nearer above. Beyond 6.5 eV both fell short. The DFT code gives the levels and the moments, and our own scripts find the band edges among them."}, "notes": ["The DFT code calculated the crystal as relaxed in r²SCAN+rVV10, with no atom moved and in its magnetic order, in B3LYP, which has 20% exact exchange at every range, with parameters fitted to molecules."], "structure": {"cell": {"a": 6.03, "b": 10.45, "c": 6.781, "beta": 107.02}, "sites": [["Mn", "4g", 0, 0.1673, 0], ["P", "4i", 0.4438, 0, 0.8305], ["S", "4i", 0.2558, 0, 0.248], ["S", "8j", 0.2449, 0.3373, 0.2497]], "relaxed_in": "r²SCAN+rVV10", "starting_structure": "a calculated one from the Materials Project"}, "values": {"band_gap_by_B3LYP_in_eV": 3.19}, "notes_on_the_results": {"notes": ["Band gap (B3LYP): 3.19 eV, indirect, from a point near k = (0.4, 1, −0.31) to a point near k = (0.65, 0, −0.39). The least direct gap is 3.26 eV, at a point near k = (0.33, 1, −0.33). r²SCAN+rVV10's own gap is 1.88 eV, and its least direct gap is 1.95 eV. Here k is in the reciprocal axes of the conventional cell.", "Moments in B3LYP: Mn 4.38 (4.33 before) μB, with a net moment of 0.00 μB per formula unit."]}, "run_times": {"this_calculation": ["B3LYP single point with band energies (10 atoms, 36 k-points, bands at 6 k-points, spin-polarised): 28 s on 16 vCPUs (AMD EPYC)."]}}